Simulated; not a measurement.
{"fragment": "CCHC(C)O", "formula": "C4HO", "face": "Ru(10-15)", "about": "Part of a network of reactions for the thermal atomic layer deposition of Ru on itself. The slab was cut from the crystal at rev-vdW-DF2's lattice (a = 2.711, c = 4.276 Å), and is 7.2 Å thick, with its lowest 50% of atoms held. It has narrow (0001) terraces, between steps of both close-packed sorts. In rev-vdW-DF2's tests of this slab with Cl, CO and an adatom, a finer k-mesh than the energies' moved an energy of adsorption by up to 0.01 eV (0.6%), a wider cell (where the site was the same) by 0.01 eV (0.6%), and more held layers by 0.13 eV (7.0%), where the percentages are of those energies' mean size.", "method": "Plane-wave PAW DFT. rev-vdW-DF2 made the structures and vibrations, from starts that learned potentials proposed, and r²SCAN+rVV10, optB88-vdW and RPBE are single points on those structures. optB88-vdW is close kin to rev-vdW-DF2, so their agreement shows little, and RPBE has no dispersion, so it binds large fragments too weakly. A star marks what is adsorbed. Each fragment is alone in its cell on a clean face, where a film that grows is crowded and rough. Energies are electronic, with no zero-point energy unless they say so. The slab is Ru80, with its lowest 40 atoms held, in a cell of 1.35 nm² by 22.5 Å, with a dipole correction. Its k-mesh is 2×2 shifted for structures and 3×3 for energies, which are extrapolated from a Gaussian smearing of 0.2 eV. Each energy had a search for lower electronic states. rev-vdW-DF2's also tested for a magnet, and the other methods have spin only where it found one. Free molecules and solids were relaxed in rev-vdW-DF2 too, in cells and meshes of their own, and each method has one cutoff for them and the slab. Atoms count as bonded within 1.22 times the sum of their covalent radii plus 0.1 Å, and hollows of different stacking aren't told apart. Wavenumbers are with the slab held still, so by the reduced mass the stretch of a bond to one of its atoms is too low, by up to about half where that atom is much the lighter.", "search": "The learned potential PET-MAD relaxed 112 starts, which were made by docking it at random sites. It then tried 96 changes to the lowest. Another learned potential relaxed 144 more starts. DFT relaxed 5 of the proposed structures.", "known_errors": ["Against 9 binding energies of H, O and small molecules on Ru, Rh and Ir, derived from measurements, the mean absolute error was 0.33 eV (29% of the mean size) in rev-vdW-DF2, 0.49 (43%) in r²SCAN+rVV10, 0.33 (29%) in optB88-vdW and 0.29 (25%) in RPBE. In rev-vdW-DF2, all of them were too strong. RPBE's error is mostly that of NH₃ and two alkanes, which it binds too weakly or not at all. In rev-vdW-DF2, 7 differences between them of over 0.2 eV (0.61 on average) were 25% off, and 100% had the right sign. So rev-vdW-DF2 missed our pass mark (0.2 eV and 25%, with differences under 50% off and 85% right in sign). Trends between faces are barely tested. No measured case had a halogen, a precursor or a large ligand, or was on Mo or a compound.", "A random 75 early fragments were searched again, about three times as hard and from another seed. In rev-vdW-DF2 that found a state over 0.1 eV lower (3% of a mean formation energy) in 6 of them, by at most 0.8 eV. The larger ones among them had had about 50 to 65 starts on PET-MAD, where later ones have 112."], "first_starts_that_became_something_else_on_PET-MAD": {"CHC* + CCO*": 1, "CCHCC* + O*": 1, "CCHCCO*": 1, "CCC(C)O* + H*": 1, "others": 2}, "formation_energy_eV": {"reaction": "4 CH4(g) + H2O(g) → CCHC(C)O* + 8.5 H2(g)", "rev-vdW-DF2": 3.8, "r²SCAN+rVV10": 4.25, "optB88-vdW": 3.98, "RPBE": 5.57, "range": "1.77 eV, 40% of their mean size (0.45 eV without RPBE)", "signs": "agree"}, "in_rev-vdW-DF2": {"bonded": "C to 4 Ru; C to 1 Ru (×2); C to 3 Ru; O to 1 Ru", "bonds_to_the_slab_Å": {"C1–Ru(s)": [2.15, 2.16, 2.19, 2.22], "C2–Ru(s)": [2.16], "C4–Ru(s)": [2.39], "C5–Ru(s)": [2.02, 2.02, 2.03], "O6–Ru(s)": [2.1]}, "own_bonds_Å": {"C1–C2": 1.46, "C2–H3": 1.09, "C2–C4": 1.48, "C4–C5": 1.47, "C4–O6": 1.32}, "bader_charge_e": -1.47, "bader_charges_e": {"C1": -0.53, "C2": -0.1, "H3": 0.07, "C4": 0.62, "C5": -0.5, "O6": -1.02}, "work_function_eV": {"clean": 4.87, "with_it": 4.95}, "d_band_centre_of_the_bonded_atoms_when_clean_eV": -1.44, "largest_move_of_a_slab_atom_Å": 0.13, "wavenumbers_cm-1": "173 249 294 311 403 425 458 468 554 596 639 774 915 1061 1159 1175 1241 3044", "poses_and_their_eV_above_it_on_the_structures_mesh": [["C to 4 Ru; C to 1 Ru (×2); C to 3 Ru; O to 1 Ru", 0.0], ["C to 3 Ru (×2); C to 1 Ru (×2); O to 1 Ru", 0.03], ["C to 3 Ru (×2); C to 1 Ru (×2); O to 1 Ru", 0.29], ["C to 4 Ru (×2); C to 1 Ru (×2); O to 1 Ru", 0.43], ["C to 4 Ru (×2); C to 1 Ru (×2); O to 1 Ru", 0.53]], "structure_Å": "C1 0.00 0.00 0.20; C2 0.26 -0.89 1.32; H3 0.55 -0.55 2.32; C4 0.18 -2.33 1.02; C5 -0.69 -2.72 -0.09; O6 0.91 -3.26 1.62; Ru(s) -0.82 1.32 -1.38; Ru(s) -0.49 -1.28 -1.51; Ru(s) 1.43 1.58 -0.14; Ru(s) 1.84 -1.07 -0.14; Ru(s) -0.17 -4.09 -1.48; Ru(s) -2.62 -2.94 -0.64; Ru(s) 2.08 -3.76 -0.05"}, "run_times": ["a search for a fragment's poses with the learned potential PET-MAD (86 atoms): 1,115 s on 16 vCPUs (Intel Xeon).", "relaxations with a learned potential, and not DFT (86 atoms): 14 s on one shared H100.", "rev-vdW-DF2 relaxation of a slab, 6 runs (80 to 86 atoms): 45 to 133 s each on 16 vCPUs (AMD EPYC, Intel Xeon).", "rev-vdW-DF2 single point on a slab, with a search for lower electronic states, 4 runs (80 to 86 atoms): 29 to 485 s each on 16 vCPUs (AMD EPYC, Intel Xeon).", "r²SCAN+rVV10 single point on a slab, with a search for lower electronic states, 2 runs (80 to 86 atoms): 156 to 169 s each on 16 vCPUs (AMD EPYC).", "optB88-vdW single point on a slab, with a search for lower electronic states, 2 runs (80 to 86 atoms): 54 to 73 s each on 16 vCPUs (AMD EPYC).", "RPBE single point on a slab, with a search for lower electronic states, 2 runs (80 to 86 atoms): 37 to 55 s each on 16 vCPUs (AMD EPYC).", "rev-vdW-DF2 force constants of an adsorbate by finite differences in the DFT code (86 atoms): 845 s on 16 vCPUs (AMD EPYC)."]}